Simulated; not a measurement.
{"formula": "Rb3La2CeTe6", "space_group": "C2/m", "property": "magnetic ground state among collinear orders", "method": {"name": "r²SCAN+rVV10", "program": "dft", "known_error": "On compounds of Ce, Yb and the actinides in our tests, it told rightly whether a magnet has a net moment or is an antiferromagnet in 29 of 41, and gave moments to 30 of 43 that have no magnetic order. Its competing phases and elements may have used any of our builds. Put on one zero, their energies agreed within 0.13 meV per atom in nine of ten, but about one magnetic run in fifty ended in another state."}, "notes": ["The moments are spins alone, and a site's is that within a sphere whose radius is about 0.4 of its atom's shortest bond.", "The values with spin–orbit coupling rest on a further run, with no atom moved and the spins started along c. All the others leave it out. A small change in Ce's spin doesn't show that the coupling matters little.", "r²SCAN leaves the 4f electron of trivalent Ce at the Fermi level, which can make an insulator a metal. A partly filled 4f shell has several states in r²SCAN, and a calculation can end in one that is up to 0.1 eV per atom above the lowest.", "The moment on Ce is the spin alone, without the orbital moment, which opposes the spin and is usually larger."], "caution": "Some of these results are doubtful; see the notes after them.", "structure": {"cell": {"a": 8.138, "b": 14.096, "c": 8.84, "beta": 107.87}, "sites": [["Rb", "2a", 0, 0, 0], ["Rb", "4g", 0, 0.3328, 0], ["La", "4h", 0, 0.1666, 0.5], ["Ce", "2d", 0, 0.5, 0.5], ["Te", "4i", 0.2388, 0, 0.7095], ["Te", "8j", 0.2353, 0.3345, 0.7093]], "relaxed_in": "r²SCAN+rVV10", "starting_structure": "a calculated one from the Alexandria database"}, "values": {"magnetic_order": "ferromagnetic", "kind_of_order_is_decided_in_this_method": false, "net_moment_μB_per_formula_unit": 1.0, "magnetisation_T": 0.024, "site_moments_μB": {"Ce": 1.04}, "with_spin_orbit": {"sizes_of_spin_moments_μB": {"Ce": 1.03}, "net_spin_moment_μB_per_formula_unit": 0.99}, "without_it_on_the_same_k_points": {"sizes_of_spin_moments_μB": {"Ce": 1.04}, "net_spin_moment_μB_per_formula_unit": 1.0}, "list_of_orders": [{"order": "spins opposed in none of the Ce–Ce pairs at 8.14 Å and all at 8.84 Å", "energy_meV_per_magnetic_atom": 0.0}, {"order": "parallel spins", "energy_meV_per_magnetic_atom": 0}, {"order": "spins opposed in 2/3 of the Ce–Ce pairs at 8.14 Å and all at 8.84 Å", "energy_meV_per_magnetic_atom": 0.0}, {"order": "spins opposed in 2/3 of the Ce–Ce pairs at 8.14 Å and none at 8.84 Å", "energy_meV_per_magnetic_atom": 0.1}]}, "ground_state": {"method": "r²SCAN+rVV10", "program": "dft", "energy_above_hull_meV_per_atom": 0}, "notes_on_the_results": {"notes": ["By their coarse meshes of k-points, the list's energies can be several meV off.", "The magnetic order is undecided, since the lowest states are too close to rank with confidence. One of them has opposed spins and no net moment, and the values are for another. The spins lie 8.1 Å or more apart and hardly couple, so they would be paramagnetic at all but the lowest temperatures.", "This is the lowest state found from seven collinear starts. The list's distances and energies, per Ce, are from rougher runs with fewer k-points, on the structure relaxed from parallel spins. With the full k-points, and relaxed only where that promised a gain, the best other state lies within 0.1 meV per Ce of it. The list leaves out the state without moments, which lies at +709.", "Beside the open 4f shell of trivalent Ce, the gap in r²SCAN+rVV10 usually opens at the 4f levels, and one of this size was typically a third of HSE06's in our tests."]}}